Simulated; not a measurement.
{"series": "Ga in the voids of amorphous equal alloys of Ta", "what_changes": "the other metal", "about": "These values are gathered from the members' own records, and the series may have further members that aren't given here. A pair of members is compared in the methods that have both. The methods disagree on it if two put it in opposite orders, each by more than any stated margin, and it's otherwise too close to tell if one is within that margin. Signs are counted likewise. A percentage is null where the mean size is within the margin. Agreement between methods doesn't show that they're right.", "quantities": [{"quantity": "the mean solution energy of an extra atom that was put into a void, against its element, in eV", "methods_and_checks": ["Plane-wave PAW DFT, on paths that a learned potential proposed, in cells of 100 to 120 atoms that learned potentials quenched. The other methods are single points on them, and PBEsol's and RPBE's are scaled to their own volumes. This missed its check. In 16 scored cases in glasses of metals alone, the main method's mean barrier was on average 48% from the measured activation energy of diffusion (Hahn et al., 1987; Dörner and Mehrer, 1991; Sharma et al., 1994; Faupel et al., 2003; Rigoni et al., 2024), and too low in all, where our mark was 20%. So these single hops' barriers and rates shouldn't be taken for those of long-range diffusion. Changes between guests in one glass were off by a mean of 0.18 eV, or 65% of their measured size, and 8 of the 8 over 0.3 eV had the right sign. Ag's mean barrier in CuZr was 32% over a doubtful measurement that we had set aside beforehand. No solution energy was checked. Sites differ, so in nitrides and carbides a case's mean solution energy has a standard error of about 0.24 eV (34% of its typical size), and its mean barrier one of 0.23 eV (18%). In other hosts those are 0.16 eV (26%) and 0.18 eV (16%)."], "members": [{"member": "amorphous Co₅₀Ta₅₀"}, {"member": "amorphous Ni₅₀Ta₅₀", "note": "In 4 of 6 places it took a host atom's site. Its record has doubts on 1 of 6 places.", "r²SCAN": -0.01, "PBEsol": -0.05, "RPBE": 0.11}, {"member": "amorphous Cu₅₀Ta₅₀", "note": "In 2 of 6 places it took a host atom's site.", "r²SCAN": -0.13, "PBEsol": -0.13, "RPBE": 0.0}]}, {"quantity": "the mean barrier of the lowest single hop that was found from where it came to rest, in eV", "methods_and_checks": ["Plane-wave PAW DFT, on paths that a learned potential proposed, in cells of 100 to 120 atoms that learned potentials quenched. The other methods are single points on them, and PBEsol's and RPBE's are scaled to their own volumes. This missed its check. In 16 scored cases in glasses of metals alone, the main method's mean barrier was on average 48% from the measured activation energy of diffusion (Hahn et al., 1987; Dörner and Mehrer, 1991; Sharma et al., 1994; Faupel et al., 2003; Rigoni et al., 2024), and too low in all, where our mark was 20%. So these single hops' barriers and rates shouldn't be taken for those of long-range diffusion. Changes between guests in one glass were off by a mean of 0.18 eV, or 65% of their measured size, and 8 of the 8 over 0.3 eV had the right sign. Ag's mean barrier in CuZr was 32% over a doubtful measurement that we had set aside beforehand. No solution energy was checked. Sites differ, so in nitrides and carbides a case's mean solution energy has a standard error of about 0.24 eV (34% of its typical size), and its mean barrier one of 0.23 eV (18%). In other hosts those are 0.16 eV (26%) and 0.18 eV (16%)."], "members": [{"member": "amorphous Co₅₀Ta₅₀"}, {"member": "amorphous Ni₅₀Ta₅₀", "note": "In 4 of 6 places it took a host atom's site. Its record has doubts on 1 of 6 places.", "r²SCAN": 1.25, "PBEsol": 1.19, "RPBE": 1.07}, {"member": "amorphous Cu₅₀Ta₅₀", "note": "In 2 of 6 places it took a host atom's site.", "PBEsol": 0.87, "RPBE": 0.79}]}, {"quantity": "the mean energy at that hop's top, against the guest's element, in eV", "methods_and_checks": ["Plane-wave PAW DFT, on paths that a learned potential proposed, in cells of 100 to 120 atoms that learned potentials quenched. The other methods are single points on them, and PBEsol's and RPBE's are scaled to their own volumes. This missed its check. In 16 scored cases in glasses of metals alone, the main method's mean barrier was on average 48% from the measured activation energy of diffusion (Hahn et al., 1987; Dörner and Mehrer, 1991; Sharma et al., 1994; Faupel et al., 2003; Rigoni et al., 2024), and too low in all, where our mark was 20%. So these single hops' barriers and rates shouldn't be taken for those of long-range diffusion. Changes between guests in one glass were off by a mean of 0.18 eV, or 65% of their measured size, and 8 of the 8 over 0.3 eV had the right sign. Ag's mean barrier in CuZr was 32% over a doubtful measurement that we had set aside beforehand. No solution energy was checked. Sites differ, so in nitrides and carbides a case's mean solution energy has a standard error of about 0.24 eV (34% of its typical size), and its mean barrier one of 0.23 eV (18%). In other hosts those are 0.16 eV (26%) and 0.18 eV (16%)."], "members": [{"member": "amorphous Co₅₀Ta₅₀"}, {"member": "amorphous Ni₅₀Ta₅₀", "note": "In 4 of 6 places it took a host atom's site. Its record has doubts on 1 of 6 places.", "r²SCAN": 1.24, "PBEsol": 1.14, "RPBE": 1.18}, {"member": "amorphous Cu₅₀Ta₅₀", "note": "In 2 of 6 places it took a host atom's site.", "PBEsol": 0.74, "RPBE": 0.79}]}]}